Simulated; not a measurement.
{"formula": "UHg2", "space_group": "P6/mmm", "property": "magnetic ground state among collinear orders", "method": {"name": "r²SCAN", "program": "dft", "known_error": "On compounds of Ce, Yb and the actinides in our tests, it told rightly whether a magnet has a net moment or is an antiferromagnet in 29 of 41, and gave moments to 30 of 43 that have no magnetic order."}, "notes": ["The moments are spins alone, and a site's is that within a sphere whose radius is about 0.4 of its atom's shortest bond.", "The values with spin–orbit coupling rest on a further run, with no atom moved and the spins started along c. All the others leave it out.", "A partly filled 5f shell has several states in r²SCAN, and a calculation can end in one that is up to 0.1 eV per atom above the lowest, with another gap and another ranking of the magnetic orders. In our tests, r²SCAN's volumes for metals with moments on uranium ran from 4% too small to 7% too large.", "The moments on uranium are the spins alone, without the orbital moment, which opposes the spin and is usually as large or larger. The real moments on uranium, and their order, may be quite different, and in many such metals they vanish.", "DFT can miss strong correlation in the 5f bands of uranium, so the real states at the Fermi level may be quite different.", "r²SCAN can give a metal moments that are too large, or that the real one lacks, and can choose the wrong order."], "caution": "Some of these results are doubtful; see the notes after them.", "values": {"magnetic_order": "antiferromagnetic", "kind_of_order_is_decided_in_this_method": true, "net_moment_μB_per_formula_unit": 0.0, "site_moments_μB": {"U": [2.72, -2.72]}, "with_spin_orbit": {"sizes_of_spin_moments_μB": {"U": 2.56}}, "without_it_on_the_same_k_points": {"sizes_of_spin_moments_μB": {"U": 2.72}}, "list_of_orders_from_another_structure_or_filling": [{"order": "the ground state's order (spins opposed in half of the U–U pairs at 3.20 Å and 2/3 at 5.08 Å)", "energy_meV_per_magnetic_atom": -39}, {"order": "spins opposed in none of the U–U pairs at 3.20 Å and 2/3 at 5.08 Å", "energy_meV_per_magnetic_atom": -16.9}, {"order": "parallel spins", "energy_meV_per_magnetic_atom": 0}, {"order": "spins opposed in all of the U–U pairs at 3.20 Å and 2/3 at 5.08 Å", "energy_meV_per_magnetic_atom": 78}]}, "structure": {"cell": {"a": 5.084, "c": 3.196}, "sites": [["U", "1a", 0, 0, 0], ["Hg", "2d", "1/3", "2/3", 0.5]], "relaxed_in": "r²SCAN", "starting_structure": "a measured one from the Crystallography Open Database"}, "measured": ["The measured magnetic order is antiferromagnetic, by magnetic susceptibility (quoted by Kim and Stewart, arXiv:1401.0043, 2014).", "A real order can be non-collinear, or repeat over a longer distance than any of the few arrangements that are calculated."], "ground_state": {"method": "r²SCAN", "program": "dft", "energy_above_hull_meV_per_atom": 0}, "notes_on_the_results": {"notes": ["By their coarse meshes of k-points, the list's energies can be several meV off.", "The runs in the list of orders had another structure, spin state or filling of the orbitals than the ground state, so their energies don't measure the coupling of its spins.", "Spins are opposed in half of the U–U pairs at 3.20 Å. The spins form (111) layers 2.0 Å apart, two up and two down.", "This is the lowest state found from 12 collinear starts. The list's distances and energies, per U, are from rougher runs with fewer k-points, on one structure close to the final one. With the two compared states relaxed and with the full k-points, this state lies 4.4 meV per U below parallel spins. The list leaves out further states, from +254 up.", "Parallel spins gain 35 meV per U by a distortion that changes the crystal's symmetry, to which an opposed order led, and the comparison allows for that. Much of that gain may come from another filling of the f orbitals, and not from the atoms' moves.", "In its magnetic order, a distortion strains the crystal by up to 0.8%, which is averaged out in the structure that is given."]}}